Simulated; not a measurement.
{"property": "core-level binding energies and their shifts (XPS)", "surface": "bare CoSi₂(111), ending in a Si–Co–Si trilayer", "species": "HfCl4 (hafnium tetrachloride), adsorbed whole. Its Hf is bonded to 1 Co and 2 Si of the surface; 2 of its Cl are each bonded to 1 Si of the surface.", "structure_from": "r²SCAN+rVV10 in our DFT code relaxed it, after a search with a learned potential. It's the lowest structure found in which the adsorbate stays whole, but the search also met a lower product of a reaction. In that functional it lies at -1.16 eV from the clean slab and the free adsorbate.", "series": ["Core levels after adsorption of compounds of Hf on bare CoSi₂(111), ending in a Si–Co–Si trilayer, changing the ligands", "Core levels after adsorption of the compounds MCl4 on bare CoSi₂(111), ending in a Si–Co–Si trilayer, changing the central atom M", "Core levels after adsorption of HfCl4 on bare silicides and aluminides, changing the compound"], "slab": "The slab was cut from the bulk crystal, with 3 Si–Co–Si trilayers. The lowest is held at the bulk's places. Here its cell has 54 Si, 27 Co, Hf and 4 Cl in all, on 1.10 nm², which makes 0.91 of the added species per nm².", "definition": "A binding energy is the energy that takes one electron out of that atom's core shell, with the other electrons relaxed and the nuclei held, as in the main line of an X-ray photoelectron spectrum (XPS). It counts from the Fermi level. For a shift from a gas, the clean face's work function is added. A shift is this line less the other, so that a positive one is a higher binding energy. Its initial-state part is the change in the depth of the shell's Kohn–Sham level without a hole, and its final-state part is the rest, which is negative where the hole is better screened. Satellites, multiplets and vibrations are left out.", "method": "Plane-wave PAW DFT in VASP 6.6.1, in r²SCAN, RPBE and PBEsol, all on that one structure, with a cutoff of 450 eV, real-space projectors, Gaussian smearing of 0.15 eV, a shifted 3×3 mesh, and the Coulomb kernel cut off across the vacuum. The PAW files are Si_GW, Co, Hf_sv_GW and Cl_GW. Each energy is the difference of two self-consistent total energies, with and without the hole (ΔSCF). The hole is spherical and has no spin, and the rest of the core is frozen. The runs have no spin. The electron goes to the Fermi level. Our own classical correction, for a charge and its mirror image with the calculated dipole, takes out the repulsion of the hole's periodic images. Charges are Bader's, from critic2, and count the hole's own. They're only a rough guide to a shift, since a hole makes its atom's basin swell, and the border between two atoms of one element moves easily. So a species' gain of Bader electrons overstates what the hole draws from the slab, most of all where its atom is bonded to the surface. A bond here is a distance within about 0.4 Å of the sum of two covalent radii.", "scale": "The calculation gives only differences, so each functional is made to match one measured line of each element, which no shift depends on: Hf 4f7/2 at 14.2 eV from the Fermi level in hafnium (as given by the X-Ray Data Booklet); Cl 2p3/2 at 207.39 eV in HCl gas (as given by Beach, 1985); Si 2p3/2 at 107.1 eV in SiH4 gas (our estimate from the 107.3 eV that Ozaki et al., 2016 give for Si 2p, which we take for the doublet's centre); Co 2p3/2 at 778.06 eV from the Fermi level in CoTe₂ (as given by Shelke et al., 2025).", "known_errors": "Our lab check was on faces of metals, clean and with atoms or small molecules. r²SCAN missed 19 measured shifts of the substrate's own top atoms by 0.07 eV on average, or 20% of their mean size (RPBE by 0.06 eV and PBEsol by 0.06 eV), and by 0.1 at most, and had the right sign in 15 of the 15 of 0.2 eV or more. It missed 34 binding energies by 0.20 eV on average, or 0.05% (RPBE by 0.26 eV and PBEsol by 0.27 eV), and by 0.7 at most. In a change of those from one species or surface to another it missed by 0.29 eV, or 23% of the changes' mean size. That met our own marks. It had no case like this one, with such a species on this sort of substrate, so these values' errors may be larger. A transition metal's own line in a compound is less sure: r²SCAN missed 6 measured shifts of Ti, Cr, Fe and Co between gases by 0.45 eV on average, or 18% (HSE06 by 0.30 eV). The scale of Hf and Co is set in a metallic crystal, and carries over to other materials less well. On such scales r²SCAN's binding energies of gases were off from measurements by -0.1 to +0.1 eV for Sn, -1.2 to -0.3 eV for Ti, -1.1 to -0.3 eV for Cr, +0.3 to +0.4 eV for Fe and +0.2 to +0.9 eV for Co (at most 0.3%), and no other element was tested. A distance between such a line and another element's has that error too, and shifts between like compounds should be surer. On the molecules by which we chose the PAW files, r²SCAN's shifts differed on average from those of all-electron PySCF, whose whole core relaxes, by 0.04 eV for Hf (2%; 3 molecules; 0.25 eV in the final-state part alone), 0.09 eV for Cl (3%; 7 molecules; 0.03 eV in the final-state part alone), 0.18 eV for Si (7%; 6 molecules; 0.11 eV in the final-state part alone) and 0.04 eV for Co (5%; 2 molecules; 0.17 eV in the final-state part alone). In tests on Al, Cu or Ru, a line moved by 0.02 eV on average and 0.07 at most with the holes twice as far apart, at the same coverage (6 holes, in PBEsol); by 0.01 eV on average and 0.02 at most with a finer k-mesh (6 holes, in PBEsol); by 0.04 eV on average and 0.14 at most with a cutoff of 600 eV and exact projectors (6 holes, in r²SCAN). At the top of a tall species the holes' distance moved one by 0.11 eV. No thicker slab of a metal was tested. No shift of a surface species from a free molecule was checked against measurements, and such a one also has the error of the face's vacuum level. The lines are for this coverage, and include the field of the species in the other cells. In three PBEsol tests outside metals, a quarter of the coverage moved a line by 0.14 to 0.37 eV, or 14 to 27% of the species' change to the vacuum level. A line also depends on its structure: bonds 0.02 Å shorter moved one molecule's Hf 4f by 0.22 eV.", "substrate": {"about": "Its own lines are of a hole in a supercell of 81 atoms of the bulk crystal, at the slab's calculated lattice. The scales' crystals have lattices of their own, so even a pure metal's line can differ a little from the one that sets its scale.", "binding_energy_eV": {"Co 2p3/2": {"r²SCAN": 778.54, "RPBE": 778.61, "PBEsol": 778.59}, "Si 2p3/2": {"r²SCAN": 99.39, "RPBE": 99.5, "PBEsol": 99.58}}, "clean_face's_work_function_eV": {"r²SCAN": 5.29, "RPBE": 5.06, "PBEsol": 5.2}, "work_function_with_the_species_in_r²SCAN_eV": 5.44}, "lines": [{"line": "Hf 4f7/2", "atom": "Hf1", "which_is": "Hf in HfCl4, bonded to 4 Cl, and to Co and 2 Si of the surface", "atoms_like_it_with_itself": 1, "bond_lengths_ang": {"Cl": [2.32, 2.34, 2.53, 2.53], "surface Co": [2.63], "surface Si": [2.99, 3.0]}, "height_over_the_clean_face's_outermost_heavy_atom_ang": 2.2, "binding_energy_eV": {"r²SCAN": 16.04, "RPBE": 15.89, "PBEsol": 15.8}, "shifts": [{"from": "free HfCl4's Hf bonded to 4 Cl", "eV": {"r²SCAN": -2.94, "RPBE": -2.97, "PBEsol": -2.89}, "initial-state_part_in_r²SCAN_eV": -0.16, "final-state_part_in_r²SCAN_eV": -2.78}], "in_r²SCAN": {"bader_charge_without_and_with_the_hole_e": [2.15, 1.86], "species'_gain_of_bader_electrons_with_the_hole": 1.05, "correction_for_the_hole's_images_already_included_eV": -0.01}}, {"line": "Cl 2p3/2", "atom": "Cl2", "which_is": "Cl in HfCl4, bonded to Hf, and to Si of the surface", "atoms_like_it_with_itself": 2, "bond_lengths_ang": {"Hf": [2.53], "surface Si": [2.32]}, "height_over_the_clean_face's_outermost_heavy_atom_ang": 2.2, "binding_energy_eV": {"r²SCAN": 198.79, "RPBE": 198.81, "PBEsol": 198.85}, "shifts": [{"from": "free HfCl4's Cl bonded to Hf", "eV": {"r²SCAN": -2.05, "RPBE": -2.16, "PBEsol": -2.08}, "initial-state_part_in_r²SCAN_eV": 0.65, "final-state_part_in_r²SCAN_eV": -2.7}], "in_r²SCAN": {"bader_charge_without_and_with_the_hole_e": [-0.67, -0.06], "species'_gain_of_bader_electrons_with_the_hole": 0.48, "correction_for_the_hole's_images_already_included_eV": -0.02}}, {"line": "Cl 2p3/2", "atom": "Cl3", "which_is": "Cl in HfCl4, bonded to Hf", "atoms_like_it_with_itself": 2, "bond_lengths_ang": {"Hf": [2.34]}, "height_over_the_clean_face's_outermost_heavy_atom_ang": 3.2, "binding_energy_eV": {"r²SCAN": 198.24, "RPBE": 198.3, "PBEsol": 198.33}, "shifts": [{"from": "free HfCl4's Cl bonded to Hf", "eV": {"r²SCAN": -2.6, "RPBE": -2.66, "PBEsol": -2.61}, "initial-state_part_in_r²SCAN_eV": -0.56, "final-state_part_in_r²SCAN_eV": -2.04}], "in_r²SCAN": {"bader_charge_without_and_with_the_hole_e": [-0.61, 0.04], "species'_gain_of_bader_electrons_with_the_hole": 0.56, "range_of_the_like_atoms'_initial-state_shifts_from_this_one_eV": [0.0, 0.31], "correction_for_the_hole's_images_already_included_eV": -0.08}}, {"line": "Si 2p3/2", "atom": "Si4", "which_is": "surface Si bonded to 3 Co and 2 Si, and to Cl and Hf of the species", "atoms_like_it_with_itself": 2, "bond_lengths_ang": {"Co": [2.24, 2.25, 2.28], "Si": [2.56, 2.58], "species Cl": [2.33], "species Hf": [3.0]}, "height_over_the_clean_face's_outermost_heavy_atom_ang": 0.0, "binding_energy_eV": {"r²SCAN": 99.42, "RPBE": 99.51, "PBEsol": 99.6}, "shifts": [{"from": "the substrate's own line", "eV": {"r²SCAN": 0.04, "RPBE": 0.01, "PBEsol": 0.03}, "initial-state_part_in_r²SCAN_eV": 0.13, "final-state_part_in_r²SCAN_eV": -0.09}], "in_r²SCAN": {"bader_charge_without_and_with_the_hole_e": [0.73, -0.19], "correction_for_the_hole's_images_already_included_eV": 0.0}}, {"line": "Co 2p3/2", "atom": "Co5", "which_is": "surface Co bonded to 7 Si, and to Hf of the species", "atoms_like_it_with_itself": 1, "bond_lengths_ang": {"Si": "2.24 to 2.44", "species Hf": [2.63]}, "height_over_the_clean_face's_outermost_heavy_atom_ang": -0.5, "binding_energy_eV": {"r²SCAN": 778.73, "RPBE": 778.75, "PBEsol": 778.74}, "shifts": [{"from": "the substrate's own line", "eV": {"r²SCAN": 0.19, "RPBE": 0.15, "PBEsol": 0.15}, "initial-state_part_in_r²SCAN_eV": 0.31, "final-state_part_in_r²SCAN_eV": -0.12}], "in_r²SCAN": {"bader_charge_without_and_with_the_hole_e": [-1.21, -0.92], "correction_for_the_hole's_images_already_included_eV": 0.0}}], "agreement_of_the_functionals": {"shifts_whose_sign_they_agree_on": 4, "shifts_whose_sign_they_disagree_on": 0, "other_shifts_within_0.1_eV_of_zero_in_one_or_more": 1, "their_mean_span": "0.06 eV, or 4% of the shifts' mean size"}, "clean_face's_top_atoms'_binding_energies_in_r²SCAN_eV": ["Si bonded to 3 Co and 3 Si, 0.0 Å deep: 98.54", "Co bonded to 7 Si, 0.7 Å deep: 778.24", "Si bonded to 4 Co and 3 Si, 1.4 Å deep: 99.23", "Si bonded to 4 Co, 2.9 Å deep: 99.33"], "structure": {"about": "In Å, with z along the outward normal. The atoms with lines are numbered, and the rest of the species and the slab's nearest atoms follow.", "cell_ang": [[11.259, 0.0, 0.0], [-5.629, 9.75, 0.0], [0.0, 0.0, 22.0]], "atoms": ["Hf1 0.00 0.00 0.00", "Cl2 -1.41 -2.10 0.01", "Cl3 -1.82 1.05 1.03", "Si4 0.37 2.02 -2.18", "Co5 0.30 -0.17 -2.60", "Cl 1.11 2.27 0.01", "Cl 1.64 -0.96 1.34", "Si -1.56 -1.33 -2.18", "Co -1.52 3.05 -2.84", "Si 2.22 -1.28 -2.09", "Co 2.25 3.04 -2.98", "Si 0.37 -2.32 -3.57", "Si 2.20 0.84 -3.57", "Si -1.55 0.89 -3.61", "Si 0.33 -0.19 -5.04", "Si 0.33 4.15 -3.60", "Co -1.51 -3.47 -2.98"]}, "run_times": ["the ground state of a slab in VASP, in PBEsol and then RPBE and then r²SCAN (86 atoms): 2,271 s on 16 vCPUs (AMD EPYC).", "a core hole of a slab in VASP, in PBEsol and then RPBE and then r²SCAN, 5 runs (86 atoms): 1,775 to 3,377 s each on 16 vCPUs (AMD EPYC, Intel Xeon)."]}